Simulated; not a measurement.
{"formula": "CaZn5", "space_group": "Cmcm", "property": "electric field gradients and quadrupole couplings", "method": {"name": "r²SCAN", "program": "dft", "known_error": "In our tests on 74 crystals, 83 quadrupole couplings of various elements lay typically 10% from the measured ones, and within 25% four times in five, though small ones can be far off."}, "notes": ["The gradients are for atoms at rest. Vzz is the tensor's principal value of largest size. A coupling is the size of eQVzz/h, for the isotope's tabulated quadrupole moment Q (Stone, IAEA, INDC(NDS)-0833, 2021). A site's number counts its element's sites in the structure's order."], "caution": "Some of these results are doubtful; see the notes after them.", "values": {"sites": {"Ca": {"Vzz_1e21_V_per_m2": 1.51, "asymmetry": 0.08, "isotope": "43Ca", "quadrupole_coupling_size_MHz": 1.49, "highest_NQR_line_MHz": 0.32}, "Zn1": {"Vzz_1e21_V_per_m2": 1.85, "asymmetry": 0.43, "Vzz_axis": "along b", "isotope": "67Zn", "quadrupole_coupling_size_MHz": 5.47, "highest_NQR_line_MHz": 1.59}, "Zn2": {"Vzz_1e21_V_per_m2": 1.73, "asymmetry": 0.74, "Vzz_axis": "along a", "isotope": "67Zn", "quadrupole_coupling_size_MHz": 5.11, "highest_NQR_line_MHz": 1.41}, "Zn3": {"Vzz_1e21_V_per_m2": -4.11, "asymmetry": 0.84, "Vzz_axis": "at 27° to its shortest bond (to Zn)", "isotope": "67Zn", "quadrupole_coupling_size_MHz": 12.1, "highest_NQR_line_MHz": 3.29}}}, "structure": {"cell": {"a": 9.964, "b": 8.39, "c": 5.093}, "sites": [["Ca", "4c", 0, 0.181, 0.25], ["Zn", "4c", 0, 0.5663, 0.25], ["Zn", "8e", 0.2795, 0, 0], ["Zn", "8g", 0.1836, 0.7699, 0.25]], "relaxed_in": "r²SCAN", "starting_structure": "a calculated one from the Alexandria database"}, "ground_state": {"method": "r²SCAN", "program": "dft", "energy_above_hull_meV_per_atom": 18, "magnetic_order": "none"}, "notes_on_the_results": {"notes": ["At Ca, a coarser mesh of k-points may change the gradient by up to a quarter, or by 0.04 × 10²¹ V/m² where it is small.", "Where the asymmetry is near 1, Vzz's sign and axis say little.", "The remaining notes are on the crystal's structure and ground state.", "The crystal lies 18 meV per atom above another structure of this formula, one from the Materials Project in space group P6/mmm."]}, "run_times": {"this_property": ["r²SCAN single point with electric field gradients, 2 runs (12 atoms): 13 s (448 k-points) and 28 s (900 k-points) on 16 vCPUs (Intel Xeon)."]}}